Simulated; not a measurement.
{"formula": "SrAs2O6", "space_group": "P-31m", "property": "point defect", "of": {"defect": "La on Sr's site"}, "method": {"name": "HSE06 supercell at one k-point, with the atoms held where r²SCAN left them after a search in PBEsol, and corrected for its size", "program": "VASP 6.6.1, with our DFT code for the band gap and the permittivities, and pydefect 0.10.1 for the correction"}, "notes": ["Charges from +1 to −1 were calculated, in a supercell of 72 atoms whose images lie 9.7 Å apart. There, at one mean-value k-point, away from Γ, VASP relaxed ten defect structures with PBEsol, and then, with r²SCAN, the best at each charge that the defect held. A relaxation stops, often at its first step in the second functional, once it is predicted to gain under 4 meV more in the first or 8 meV in the second, and that gain is counted. One that runs out of steps may have up to 50 meV left. The size correction (after Kumagai and Oba) uses a static permittivity of 6.9 to 11.0 by axis.", "This La has its usual valence at a charge of +1, so at −1 the last electrons may be trapped on the host's atoms beside it. Only the nearest neighbours are listed, so longer bonds may be left out.", "The remaining notes are on the crystal's structure and ground state.", "The gap in r²SCAN is typically 20 to 30% too narrow, by our tests."], "caution": "Some of these results are doubtful; see the notes after them.", "values": {"host_band_gap_eV": 5.59, "stable_charges": null, "transition_levels": [{"charges": "+1/-1", "above_valence_band_eV": null, "below_conduction_band_eV": null}]}, "structure": {"cell": {"a": 4.871, "c": 5.461}, "sites": [["Sr", "1a", 0, 0, 0], ["As", "2d", "1/3", "2/3", 0.5], ["O", "6k", 0.3829, 0, 0.31]], "relaxed_in": "r²SCAN", "starting_structure": "a calculated one from the Materials Project"}, "ground_state": {"method": "r²SCAN", "program": "our DFT code", "energy_above_hull_meV_per_atom": 0, "magnetic_order": "none"}, "notes_on_the_results": {"notes": ["VASP then ran HSE06 on three of the defect's structures and on the perfect cell, with the atoms held. Those are the states that were stable in r²SCAN or might become so, with any other spin that lay lowest in PBEsol but that neither of the two could hold, and the hybrid hasn't tested any other charge. The valence-band top is the perfect cell's highest level, moved by r²SCAN's step from its k-point to the true top, and the gap of 5.6 eV is HSE06's by our DFT code.", "As the Fermi level rises through the gap, the defect's charge seems to go from +1 to −1. (+1/−1) isn't settled: at a charge of 0, the study in r²SCAN, with self-interaction taken out, traps its electron, and the hybrid binds it less than that study does, and by under 0.6 eV if at all, on a structure from that study. Whatever that state's energy, the charges +1 and −1 cross 5.16 eV above the valence-band top and 0.44 eV below the conduction-band bottom, so the donor level is at least that deep. The charge of −1 may not be stable at all, since the state at a charge of 0 may lie lower.", "Counting from the valence-band top, the study from r²SCAN's energies, in the same gap, has (+1/0) at 4.79 eV; (0/−1) unsettled at 5.41 eV. That study's energy at a charge of 0 isn't plain r²SCAN's, whose self-interaction tends to spread a carrier. The trapped electron's energy is taken from its orbital, as calculated in the same structure without that carrier. Not all of that study's levels are settled.", "At a charge of +1, it has 6 O at 2.48 Å, where Sr had 6 O at 2.52 Å. At a charge of −1, it has 6 O at 2.18 to 2.61 Å, where Sr had 6 O at 2.52 Å.", "With self-interaction taken out, the study in r²SCAN traps an electron 0.80 eV from the conduction-band bottom, at a charge of 0. Methods can differ by half an eV or more on such a carrier, even on one structure.", "Where La has a partly filled d or f shell, its levels are less sure, since its structures and spins come from semilocal functionals, and a hybrid too can misplace such a shell. At a charge of −1 the extra electrons spread widely from each of the search's usual starting structures that settled in PBEsol, whose conduction band lies too low. So three distorted starting structures were relaxed again at a k-point where that band lies 0.61 eV higher. The lowest structure that kept those electrons localised was relaxed in r²SCAN at the usual k-point, and kept them there too.", "These further numbers aren't settled. A state at a charge of 0 isn't counted, since a carrier is bound less than in r²SCAN with its self-interaction taken out. If it is counted, then by HSE06's own states, at +1, 0 and −1, the metastable (+1/0) lies 0.03 eV below the conduction-band bottom.", "HSE06 often makes so wide a gap too narrow, by a few tenths of an eV or, in the widest, by over 2 eV, so levels may lie further from one edge or both than is given, and one just inside the true gap may be missed.", "Another form of this crystal is 1 meV per atom lower, so this one may be unstable to a distortion that this supercell can't hold."], "on_the_method": {"known_error": "Twenty donors' levels were 0.13 eV from measured ones on average, but the eight deeper than 0.1 eV were 0.3 off and the worst 1.2."}}, "run_times": {"this_property": ["Our DFT code, r²SCAN single point (9 atoms, 96 k-points): 3 s on 4 vCPUs (AMD EPYC 9R45).", "Our DFT code, HSE06 single point with band energies (9 atoms, 4×4×4 k-mesh, bands at 5 k-points): 32 s on 16 vCPUs (Intel Xeon).", "Our DFT code, r²SCAN single point with band energies (9 atoms, 6×6×6 k-mesh, bands at 4 k-points): 6 s on 4 vCPUs (Intel Xeon).", "Our DFT code, r²SCAN DFPT Γ-point phonons, permittivity and Born charges with their ground state (9 atoms, 96 k-points, further k-points of its own for the field's response): 12 s on 16 vCPUs (AMD EPYC).", "pydefect, finite-size charge corrections, 16 runs: 2 to 4 s each on 4 vCPUs, summing to 38 s.", "Its runs, timed or not, include those on the perfect crystal, and the semilocal search for the defect's structures."]}}